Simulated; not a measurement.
{"reaction": "[CoF₅(H₂O)]²⁻ + F⁻ ⇌ [CoF₆]³⁻ + H₂O", "what": "Binding of F⁻, to give Co(III) with 6 × fluoride, at a net charge of −3", "ligand": {"name": "fluoride", "as_a_neutral_molecule": "HF", "SMILES_without_its_movable_protons,_and_with_its_donors_numbered": "[F-:1]"}, "about": "An equilibrium in water at 25 °C and infinite dilution, of the sort that decides what wet etches, cleans and polishes dissolve and keep in solution. A complex here has one central atom, and is given in its lowest form found, with whatever number of bound waters that has. Ions and ligands are crossed to fill series, so many of these species would really precipitate, polymerise or react further, or form too slowly to be seen, and none of that is considered.", "series": ["Binding of F⁻, to give M(III) with 6 × fluoride, at a net charge of −3", "Binding of L, with a charge of −1, to give Co(III) with 6 × L, at a net charge of −3", "Binding of F⁻, to give Co(III) with n × fluoride, at a net charge of +3 − n"], "method": {"solvent": "There are two models of the water, both inside a continuum. The fuller one gives each solute 12 explicit outer waters, beyond any that are bound to its centre. The other has no outer waters. The continuum has no hydrogen bonds, and hydrates small or highly charged ions too weakly, so without outer waters a reaction that neutralises charge is often too favourable by many powers of ten.", "structures": "The learned potential OrbMol-v2, with a cheap continuum and corrections from DFT, searched the number of bound waters, the donors, the protons' places, the shape and the conformation. The lowest forms were then relaxed in B3LYP-D4 by PySCF, in C-PCM water with SMD's radii, with def2-SVP on H to F, def2-TZVP on heavier atoms (less the main groups' f functions), and diffuse functions on N, chalcogens and halogens. They were ranked by their free energy in ωB97M-V, the main method, less 8 kJ/mol for each bound water, which is our estimate of its gain from outer waters. The lowest was given outer waters, as were any close second and any likely form with one or two more bound waters, which may last only among outer ones. The lowest of those was then taken, by that method and the potential's vibrations, or by DFT's own where those were in doubt. It's used in every method. The model with no outer waters uses the form from which that cluster was begun, which needn't be its own lowest. Except under its clusters, a species is described below as it is with no outer waters.", "outer_waters": "The learned potential searched about 250 arrangements of the outer waters on that form, and B3LYP-D4 relaxed the whole of the likeliest cluster in which the solute keeps its protons and ligands. Its vibrations are from one-sided differences of DFT's forces, less the potential's estimate of their anharmonic error. A solute X has the chemical potential of X(H₂O)₁₂, less that of (H₂O)₁₂ at a twelfth of the liquid's concentration. One minimum so stands for the liquid's many arrangements. Bound waters may come off as it relaxes, which leaves more than 12 outer ones, and those further ones are subtracted at water's own chemical potential. The solute's conformation isn't searched again among the waters, so it may keep an inner hydrogen bond that they would really open. A free ligand, or an ion with only water's ligands, usually has the mean of two or three independent searches. Any CCSD(T) value with outer waters is ωB97M-V's, plus what CCSD(T) changes in the reaction without them, in which each proton is for this counted as H₃O⁺ less H₂O. There is none if a species has another form among the waters.", "free_energies": "All methods share the terms for nuclear motion: a rigid rotor with B3LYP-D4's unscaled harmonic vibrations, from differences of its forces, with Grimme's free-rotor entropy for modes under about 100 cm⁻¹. Small imaginary wavenumbers, which waters' nearly free turns often give, count as real. The terms include the spin's multiplicity and the symmetry number, which for a complex and its clusters is that of its donors on the nearest ideal polyhedron, halved if it's chiral and its ligand isn't. A linear complex has the whole molecule's, if that is larger. Other forms, conformers and orbital degeneracy aren't counted. Solutes are at 1 mol/L, and water is the pure liquid.", "stand_ins": "So it searched again, with a closed-shell element standing in for the centre, for the forms and outer waters of [CoF₅(H₂O)]²⁻, and for the forms and outer waters of [CoF₆]³⁻. DFT relaxed both results with the real element, and the second was taken if it was clearly lower or a new form.", "energies": "Final energies are single points by PySCF, in the def2-TZVPD basis with density fitting, in SMD's continuum of water at 25 °C, with SMD18's radii for Br and I and at least 2 Å for each metal. Elements past Kr have def2's scalar-relativistic core potentials, and there is no other relativity, no spin–orbit coupling and no counterpoise correction. The second continuum is C-PCM, with 1.2 times the van der Waals radii (1.32 Å for H, and at least 2.4 Å for metals) and no surface tensions. The values in a vacuum are on the same structures. There most ions with two or more negative charges don't bind their last electrons, which only the basis holds in.", "water": "With outer waters, a water molecule's chemical potential is the step from (H₂O)₁₂ to (H₂O)₁₃, by the means of about 16 searches of each. Without them, it's that of one molecule in the continuum, at 55.34 mol/L.", "properties": "Charges, spins and Wiberg's bond orders are of ωB97M-V's orbitals in SMD, in intrinsic atomic orbitals that are built on the free atoms' Hartree–Fock orbitals. The frontier levels are that calculation's too, where the lowest empty one is often a diffuse state, and the dipole is about the centre of mass.", "tests": "Of 464 species that were searched again with twice the starts, 13 came out over 14 kJ/mol lower with outer waters, which is 2.5 powers of ten in a constant, and 13 as much higher. The largest fall was 25 kJ/mol. Of 925 searches of outer waters on ions that had several, 1 ended over 25 kJ/mol above their middle one, or the lower of two. Such a stray is left out, but wouldn't be noticed in a complex with a ligand, which nearly always has only one. In 189 reactions with no outer waters, ωB97M-V/def2-QZVPPD was 2.9 kJ/mol from the main method on average (4.2% of their free energies' mean size). In 189 reactions with no outer waters, ωB97M-V by Psi4 was 0.9 kJ/mol from the main method on average (1.3% of their free energies' mean size).", "runs": "The runs below include those on rival forms, whose warnings needn't apply to the forms that are used."}, "results": [{"model": "with 12 outer waters", "equation": "[CoF₅(H₂O)]²⁻ + F⁻ ⇌ [CoF₆]³⁻ + H₂O", "known_error": "Against 553 binding constants that were measured, or follow from measured constants, ωB97M-V's values with 12 outer waters were 2.5 powers of ten off on average (50% of their mean size), with a mean error of +1.8. The other methods' average misses were: PBE0-D3(BJ) 3.3, r²SCAN-D4 2.9, CCSD(T) 2.5 (on 131). Between like-charged cases that differ only in the ion or the ligand, the 2741 changes were off by 67% of their measured mean size, and 92% of the 1754 of a power of ten or more had the right sign. Within one oxidation state, the 2708 changes were off by 67% of their measured mean size, and 92% of the 1736 of a power of ten or more had the right sign. The check of ωB97M-V, whose marks were 2 powers of ten, 50% and 85%, was missed. For the 270 with a ligand that we class, like this one, as binding by one donor, the mean error was +0.3, with a standard deviation of 1.9. For the 2 with this ion, the mean error was +4.0. For the 44 with this ligand, the mean error was +0.1, with a standard deviation of 1.5. Too few have this case's charges to give an error for those.", "scatter": "Independent searches of one solute's outer waters scatter by about 6 kJ/mol, which here is a standard deviation of about 1.5 in the value.", "log₁₀ K of binding": {"ωB97M-V": -3.1, "PBE0-D3(BJ)": -4.6, "r²SCAN-D4": -4.3}, "agreement": "The 3 methods agree in sign, and span 1.5, or 48% of ωB97M-V's value. They share the structures and the model of the water, whose errors aren't in that spread."}, {"model": "with no outer waters", "equation": "[CoF₅(H₂O)]²⁻ + F⁻ ⇌ [CoF₆]³⁻ + H₂O", "known_error": "Against 553 binding constants that were measured, or follow from measured constants, ωB97M-V's values with no outer waters were 9.3 powers of ten off on average (185% of their mean size), with a mean error of +9.3. The other methods' average misses were: PBE0-D3(BJ) 10.0, r²SCAN-D4 10.1, LC-ωPBE-D3(BJ) 10.4, CCSD(T) 9.1 (on 188). Between like-charged cases that differ only in the ion or the ligand, the 2741 changes were off by 121% of their measured mean size, and 93% of the 1754 of a power of ten or more had the right sign. Within one oxidation state, the 2708 changes were off by 120% of their measured mean size, and 93% of the 1736 of a power of ten or more had the right sign. The check of ωB97M-V, whose marks were 2 powers of ten, 50% and 85%, was missed. For the 270 with a ligand that we class, like this one, as binding by one donor, the mean error was +6.9, with a standard deviation of 5.1. For the 2 with this ion, the mean error was +27.5. For the 44 with this ligand, the mean error was +14.4, with a standard deviation of 3.7. Too few have this case's charges to give an error for those.", "log₁₀ K of binding": {"ωB97M-V": 4.9, "PBE0-D3(BJ)": 4.4, "r²SCAN-D4": 5.1, "LC-ωPBE-D3(BJ)": 4.0}, "agreement": "The 4 methods agree in sign, and span 1.1, or 22% of ωB97M-V's value. They share the structures and the model of the water, whose errors aren't in that spread.", "in_another_continuum": {"ωB97M-V in C-PCM": 3.6}}], "free_energy's_parts_kJ_per_mol": {"ωB97M-V energy in a vacuum": 633.4, "ωB97M-V SMD solvation": -661.7, "B3LYP-D4 nuclear motion, with spin and symmetry": 0.3, "total with no outer waters": -28.1, "ωB97M-V change to the model with outer waters": 46.0, "total with 12 outer waters": 17.9}, "species": [{"species": "[CoF₅(H₂O)]²⁻", "spin": "singlet", "spins_tried": ["singlet", "quintet"], "coordination_number": 6, "shape": "octahedral", "opposite_each_other": ["F and F", "F and F", "F and H₂O"], "bonds_to_the_centre": [{"donor": "F", "B3LYP-D4_lengths_Å": [1.849, 1.868, 1.869, 1.873, 1.874], "ωB97M-V_bond_orders": [0.4, 0.36, 0.36, 0.35, 0.35]}, {"donor": "H₂O", "B3LYP-D4_lengths_Å": [1.981], "ωB97M-V_bond_orders": [0.27]}], "ωB97M-V_charges_e": {"Co": 1.63, "F, on average": -0.75, "H₂O": 0.14}, "most_positive_proton": {"on": "O", "ωB97M-V_charge_e": 0.43, "B3LYP-D4_bond_length_Å": 0.974}, "ωB97M-V_levels_eV": {"highest filled": -10.483, "lowest empty": 0.83}, "ωB97M-V_dipole_D": 8.76, "ωB97M-V_SMD_solvation_energy_kJ_per_mol": -965.7, "B3LYP-D4_zero_point_energy_kJ_per_mol": 92.7, "symmetry_number": 4, "searched": {"relaxations by the learned potential": 1584, "constitutions ranked by DFT": 24, "forms that DFT began to relax": 28}, "other_forms": [{"form": "[CoF₅(H₂O)]²⁻", "spin": "quintet", "shape": "octahedral", "donors": {"F": 5, "H₂O": 1}, "free_energy_above_it_with_no_outer_waters_kJ_per_mol": {"ωB97M-V": -11.5, "PBE0-D3(BJ)": -54.1, "r²SCAN-D4": -18.1, "LC-ωPBE-D3(BJ)": -21.9}}, {"form": "[CoF₅]²⁻", "spin": "quintet", "shape": "trigonal bipyramidal", "donors": {"F": 5}, "free_energy_above_it_with_no_outer_waters_kJ_per_mol": {"ωB97M-V": -15.8, "PBE0-D3(BJ)": -65.8, "r²SCAN-D4": -24.2, "LC-ωPBE-D3(BJ)": -35.8}}], "forms_compared_with_outer_waters": {"about": "Each is from its own search, and as DFT left it. Their free energies are by ωB97M-V and the learned potential's vibrations, and are unsure by about 10 kJ/mol. ", "forms": [{"form": "[CoF₅(H₂O)]²⁻", "spin": "singlet", "shape": "octahedral", "donors": {"F": 5, "H₂O": 1}, "free_energy_kJ_per_mol": 0}, {"form": "[CoF₅(H₂O)]²⁻", "spin": "quintet", "shape": "octahedral", "donors": {"F": 5, "H₂O": 1}, "free_energy_kJ_per_mol": 4}, {"form": "[CoF₅]²⁻", "spin": "quintet", "shape": "trigonal bipyramidal", "donors": {"F": 5}, "free_energy_kJ_per_mol": 10}]}, "its_clusters_with_outer_waters": [{"hydrogen_bonds_given_to_the_outer_waters": 2, "hydrogen_bonds_taken_from_them": 8, "ωB97M-V_charge_on_them_e": -0.36, "B3LYP-D4_bonds_to_the_centre_Å": {"F": [1.854, 1.859, 1.862, 1.877, 1.878], "H₂O": [1.93]}, "ωB97M-V_chemical_potential_less_that_with_no_outer_waters_kJ_per_mol": -79.3}]}, {"species": "F⁻", "spin": "singlet", "ωB97M-V_most_negative_donor's_charge_e": -1.0, "ωB97M-V_levels_eV": {"highest filled": -10.196, "lowest empty": 3.901}, "ωB97M-V_dipole_D": 0.0, "ωB97M-V_SMD_solvation_energy_kJ_per_mol": -358.7, "B3LYP-D4_zero_point_energy_kJ_per_mol": 0.0, "symmetry_number": 1, "its_clusters_with_outer_waters": [{"hydrogen_bonds_given_to_the_outer_waters": 0, "hydrogen_bonds_taken_from_them": 5, "ωB97M-V_charge_on_them_e": -0.36, "ωB97M-V_chemical_potential_less_that_with_no_outer_waters_kJ_per_mol": -73.5}, {"hydrogen_bonds_given_to_the_outer_waters": 0, "hydrogen_bonds_taken_from_them": 4, "ωB97M-V_charge_on_them_e": -0.35, "ωB97M-V_chemical_potential_less_that_with_no_outer_waters_kJ_per_mol": -68.4}, {"hydrogen_bonds_given_to_the_outer_waters": 0, "hydrogen_bonds_taken_from_them": 4, "ωB97M-V_charge_on_them_e": -0.33, "ωB97M-V_chemical_potential_less_that_with_no_outer_waters_kJ_per_mol": -70.5}]}, {"species": "[CoF₆]³⁻", "spin": "singlet", "spins_tried": ["singlet", "quintet"], "coordination_number": 6, "shape": "octahedral", "bonds_to_the_centre": [{"donor": "F", "B3LYP-D4_lengths_Å": [1.886, 1.886, 1.886, 1.886, 1.887, 1.887], "ωB97M-V_bond_orders": [0.35, 0.35, 0.35, 0.35, 0.35, 0.35]}], "ωB97M-V_charges_e": {"Co": 1.65, "F, on average": -0.78}, "ωB97M-V_levels_eV": {"highest filled": -10.136, "lowest empty": 1.352}, "ωB97M-V_dipole_D": 0.0, "ωB97M-V_SMD_solvation_energy_kJ_per_mol": -1955.3, "B3LYP-D4_zero_point_energy_kJ_per_mol": 30.1, "B3LYP-D4_symmetric_stretch_of_the_bonds_to_the_centre_cm⁻¹": 477, "symmetry_number": 24, "searched": {"relaxations by the learned potential": 1472, "constitutions ranked by DFT": 9, "forms that DFT began to relax": 9}, "other_forms": [{"form": "[CoF₆]³⁻", "spin": "quintet", "shape": "octahedral", "donors": {"F": 6}, "free_energy_above_it_with_no_outer_waters_kJ_per_mol": {"ωB97M-V": -8.5, "PBE0-D3(BJ)": -51.8, "r²SCAN-D4": -13.9, "LC-ωPBE-D3(BJ)": -20.0}}], "B3LYP-D4_harmonic_wavenumbers_cm⁻¹": "200 203 216 250 256 258 296 299 305 405 405 477 484 484 486", "B3LYP-D4_atoms_Å": "Co 0.000 0.000 0.000; F -1.803 -0.159 0.529; F -0.456 1.458 -1.107; F 0.314 1.186 1.432; F -0.313 -1.186 -1.433; F 0.457 -1.458 1.107; F 1.803 0.159 -0.529", "forms_compared_with_outer_waters": {"about": "Each is from its own search, and as DFT left it. Their free energies are by ωB97M-V and the learned potential's vibrations, and are unsure by about 10 kJ/mol. ", "forms": [{"form": "[CoF₆]³⁻", "spin": "singlet", "shape": "octahedral", "donors": {"F": 6}, "free_energy_kJ_per_mol": 0}, {"form": "[CoF₆]³⁻", "spin": "quintet", "shape": "octahedral", "donors": {"F": 6}, "free_energy_kJ_per_mol": 8}]}, "its_clusters_with_outer_waters": [{"hydrogen_bonds_given_to_the_outer_waters": 0, "hydrogen_bonds_taken_from_them": 12, "ωB97M-V_charge_on_them_e": -0.78, "B3LYP-D4_bonds_to_the_centre_Å": {"F": [1.866, 1.868, 1.869, 1.872, 1.873, 1.876]}, "ωB97M-V_chemical_potential_less_that_with_no_outer_waters_kJ_per_mol": -113.1}], "the_first_cluster's_B3LYP-D4_atoms_Å": "Co 0.000 0.000 0.000; F -1.857 0.169 -0.173; F 0.183 1.673 -0.829; F -0.038 0.817 1.684; F 0.051 -0.846 -1.666; F -0.195 -1.661 0.832; F 1.852 -0.159 0.166; O -0.980 3.839 0.297; H -0.467 3.842 1.133; H -0.596 3.069 -0.181; O -3.554 -1.875 -0.031; H -2.987 -1.079 -0.156; H -3.326 -2.128 0.888; O 2.164 2.453 -2.365; H 1.920 3.288 -2.792; H 1.386 2.204 -1.805; O -3.225 2.217 0.873; H -2.547 2.920 0.758; H -2.788 1.444 0.446; O 1.782 -0.078 -3.573; H 1.983 0.848 -3.320; H 1.098 -0.348 -2.917; O -2.279 0.758 3.147; H -1.408 0.744 2.688; H -2.815 1.300 2.530; O 3.483 -1.327 -1.650; H 3.056 -0.965 -2.454; H 2.907 -0.972 -0.937; O -2.285 -2.011 2.519; H -2.439 -1.086 2.815; H -1.502 -1.921 1.931; O 0.639 3.245 2.524; H 0.453 2.321 2.229; H 0.214 3.318 3.391; O 1.510 -2.174 2.838; H 0.928 -2.550 3.514; H 0.906 -1.950 2.092; O 3.448 2.019 0.183; H 3.207 2.369 -0.696; H 2.860 1.236 0.266; O -1.682 -2.923 -1.929; H -2.378 -2.702 -1.275; H -1.038 -2.187 -1.832"}], "run_times": ["a search by a learned potential (OrbMol-v2, with a cheap continuum), with single points by B3LYP-D4 in C-PCM water in PySCF, 7 runs (3 to 9 atoms): 18 to 101 s each on 8 vCPUs (AMD EPYC, Intel Xeon).", "relaxation of the likeliest forms by B3LYP-D4 in C-PCM water, in PySCF, 8 runs (3 to 9 atoms): 17 to 520 s each on 4 vCPUs (AMD EPYC, Intel Xeon).", "a search by a learned potential (OrbMol-v2, with a cheap continuum), with single points and forces by B3LYP-D4 in C-PCM water in PySCF, 4 runs (7 to 9 atoms): 41 to 118 s each on 8 vCPUs (AMD EPYC, Intel Xeon).", "a search by a learned potential (OrbMol-v2, with a cheap continuum and a closed-shell stand-in for the centre), with single points by B3LYP-D4 in C-PCM water in PySCF, 4 runs (7 to 9 atoms): 71 to 85 s each on 8 vCPUs (AMD EPYC, Intel Xeon).", "a search by a learned potential (OrbMol-v2, with a cheap continuum and a closed-shell stand-in for the centre), with single points and forces by B3LYP-D4 in C-PCM water in PySCF, 4 runs (7 to 9 atoms): 57 to 113 s each on 8 vCPUs (AMD EPYC, Intel Xeon).", "relaxation of the likeliest forms by B3LYP-D4 in C-PCM water, in PySCF, 6 runs (7 to 9 atoms): 73 to 307 s each on 8 vCPUs (AMD EPYC, Intel Xeon).", "vibrations by B3LYP-D4 in C-PCM water, in PySCF, 7 runs (3 to 9 atoms): 5 to 288 s each on 4 vCPUs (AMD EPYC, Intel Xeon).", "def2-TZVPD single points in PySCF, in four functionals in SMD water, and in ωB97M-V also in C-PCM and a vacuum, 11 runs (1 to 9 atoms): 8 to 317 s each on 4 vCPUs (AMD EPYC, Intel Xeon).", "a search of outer waters by a learned potential (OrbMol-v2, with a cheap continuum), 8 runs (37 to 45 atoms): 409 to 903 s each on 32 vCPUs (AMD EPYC, Intel Xeon).", "relaxation with outer waters by B3LYP-D4 in C-PCM water, in PySCF, 13 runs (37 to 45 atoms): 219 to 2,896 s each on 16 vCPUs (AMD EPYC, Intel Xeon).", "a search of outer waters by a learned potential (OrbMol-v2, with a cheap continuum), with a closed-shell stand-in for the centre, 5 runs (42 to 45 atoms): 404 to 1,654 s each on 32 vCPUs (AMD EPYC, Intel Xeon).", "def2-TZVPD single points in PySCF, in three functionals in SMD water, 5 runs (42 to 45 atoms): 798 to 1,131 s each on 16 vCPUs (AMD EPYC, Intel Xeon).", "vibrations with outer waters by B3LYP-D4 in C-PCM water, in PySCF, 6 runs (37 to 45 atoms): 590 to 2,049 s each on 32 vCPUs (AMD EPYC, Intel Xeon).", "single point by B3LYP-D4 in C-PCM water, in PySCF (1 atoms): 10 s on 4 vCPUs (AMD EPYC).", "def2-TZVPD single points in PySCF, in three functionals in SMD water, 3 runs (37 atoms): 510 to 528 s each on 8 vCPUs (AMD EPYC)."]}